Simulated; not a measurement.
{"formula": "Y3Rh3InSn2", "space_group": "Amm2", "property": "plasma frequency and Fermi velocity", "method": {"name": "r²SCAN", "program": "The DFT code and BoltzTraP2 26.3.1", "known_error": "In our tests on 28 metals, its plasma frequencies missed the measured ones by 13% in the median and were mostly too high, most of all in the magnets Fe and FeSn, at 1.7 and 2.6 times the measured."}, "notes": ["BoltzTraP2 interpolated the bands from 483 irreducible k-points. The sums over the Fermi surface are at 300 K, without spin–orbit coupling. The plasma frequency is Drude's, unscreened. All electrons are taken to have one mean free path λ, which isn't calculated. Correlations that make electrons heavier are left out."], "values": {"plasma_frequency_eV": 3.25, "rms_fermi_velocity_1e5_m_per_s": 3.48, "resistivity_times_mean_free_path_1e-16_ohm_m2": 18.4, "lowest_plasma_frequency_eV": 2.88, "highest_plasma_frequency_eV": 3.86, "resistivity_times_mean_free_path_along_best_axis_1e-16_ohm_m2": 14.1, "resistivity_times_mean_free_path_along_worst_axis_1e-16_ohm_m2": 21.8}, "structure": {"cell": {"a": 3.834, "b": 13.045, "c": 7.565}, "sites": [["Y", "2a", 0, 0, 0], ["Y", "4d", 0, 0.204, 0.3932], ["Rh", "2a", 0, 0, 0.5988], ["Rh", "4e", 0.5, 0.1689, 0.0913], ["In", "2b", 0.5, 0, 0.333], ["Sn", "4e", 0.5, 0.1294, 0.7241]], "relaxed_in": "r²SCAN", "starting_structure": "a calculated one from the Open Quantum Materials Database"}, "ground_state": {"method": "r²SCAN", "program": "dft", "energy_above_hull_meV_per_atom": 6, "magnetic_order": "none"}, "notes_on_the_results": {"notes": ["The plasma frequency is 3.86 eV along a, 2.90 along c and 2.88 along b, with a root mean square of 3.25. On their own k-mesh, these sums have 0.70 states per eV and atom at the Fermi level.", "The resistivity times λ is 14.1 × 10⁻¹⁶ Ω m² along a, 21.7 along c and 21.8 along b, with a harmonic mean of 18.4."]}, "run_times": {"this_property": ["r²SCAN single point with band energies (9 atoms, 210 k-points, bands at 81 k-points): 29 s on 4 vCPUs (AMD EPYC).", "r²SCAN single point with band energies, 4 runs (9 atoms, 210 k-points): from 19 s (bands at 195 k-points) to 36 s (bands at 320 k-points) on 16 vCPUs (AMD EPYC), summing to 1.9 min.", "BoltzTraP2, band interpolation and Boltzmann transport, 3 runs (9 atoms, 6 bands): from 4 s (81 irreducible k-points) to 4 s (483 irreducible k-points) on 4 vCPUs (Intel Xeon), summing to 12 s.", "Together these used 34 vCPU-minutes."]}}